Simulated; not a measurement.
{"formula": "MoRu5Ga4", "space_group": "P4/mmm", "property": "Mössbauer parameters", "of": {"nucleus": "99Ru"}, "method": {"name": "r²SCAN", "program": "dft", "known_error": "In our tests its isomer shifts missed 11 measured ones by 0.06 mm/s on average, of a range of 1.9."}, "notes": ["The parameters are for atoms at rest. Velocities are for the γ ray of 89.4 keV. The coupling is eQVzz, for the excited level's tabulated quadrupole moment Q of +231 mb (Stone, IAEA, INDC(NDS)-0833, 2021). A site's number counts its element's sites in the structure's order.", "The isomer shift is against Ru metal, from the density at the nucleus by a straight line that is fitted to the measured shifts of 11 sites. Four of those are complex ions, which we calculated in salts of our own choice. We haven't compared this nucleus's calculated couplings with measured ones."], "structure": {"cell": {"a": 3.006, "c": 15.177}, "sites": [["Mo", "1a", 0, 0, 0], ["Ru", "1d", 0.5, 0.5, 0.5], ["Ru", "2h", 0.5, 0.5, 0.1046], ["Ru", "2h", 0.5, 0.5, 0.3012], ["Ga", "2g", 0, 0, 0.2071], ["Ga", "2g", 0, 0, 0.4017]], "relaxed_in": "r²SCAN", "starting_structure": "a calculated one from the Alexandria database"}, "values": {"sites": {"Ru1": {"isomer_shift_mm_per_s": -0.59, "quadrupole_coupling_mm_per_s": -0.05, "Vzz_1e21_V_per_m2": -0.7, "asymmetry": 0, "Vzz_axis": "along c"}, "Ru2": {"isomer_shift_mm_per_s": -0.25, "quadrupole_coupling_mm_per_s": -0.07, "Vzz_1e21_V_per_m2": -0.89, "asymmetry": 0, "Vzz_axis": "along c"}, "Ru3": {"isomer_shift_mm_per_s": -0.6, "quadrupole_coupling_mm_per_s": 0.01, "Vzz_1e21_V_per_m2": 0.183, "asymmetry": 0, "Vzz_axis": "along c"}}, "mean_isomer_shift_mm_per_s": -0.46}, "ground_state": {"method": "r²SCAN", "program": "dft", "energy_above_hull_meV_per_atom": 63, "magnetic_order": "none"}, "notes_on_the_results": {"notes": ["By Löwdin's projections, Ru1's d orbitals hold 7.54 electrons, and dxy + dx²−y² − (dxz + dyz)/2 − dz² is −0.05, with z along the axis of Vzz; Ru2's d orbitals hold 7.35 electrons, and dxy + dx²−y² − (dxz + dyz)/2 − dz² is 0.00, with z along the axis of Vzz; Ru3's d orbitals hold 7.54 electrons, and dxy + dx²−y² − (dxz + dyz)/2 − dz² is +0.01, with z along the axis of Vzz. These counts move charge from anions to cations, so they compare only between sites with like neighbours, and to about 0.03 electron. A positive imbalance makes Vzz more positive, but uneven p orbitals, which aren't counted, often outweigh it."]}, "run_times": {"this_property": ["r²SCAN single point with electric field gradients (10 atoms, 2,888 k-points): 18 s on 16 vCPUs (AMD EPYC).", "r²SCAN single point with electric field gradients (10 atoms, 1,350 k-points): 35 s on 4 vCPUs (AMD EPYC).", "r²SCAN single point (10 atoms, 676 k-points): 23 s on 4 vCPUs (AMD EPYC).", "Together these used 8.7 vCPU-minutes."]}}